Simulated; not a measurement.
{"formula": "SrNi3Pd4O12", "space_group": "Im-3", "property": "phonon spectrum", "method": {"name": "harmonic phonons by finite displacements in r²SCAN+U", "program": "Our DFT code for the forces and phonopy 4.13 for the interpolation, with our own scripts for the force constants and sums", "known_error": "In our tests of r²SCAN, 11 of 136 crystals with a measured structure had an imaginary mode, and in 7 crystals whose lowest mode was at 20i to 73i cm⁻¹, VASP's lay within 9 cm⁻¹ of it."}, "notes": ["The force constants are from frozen waves at 3 distinct wavevectors, on a superlattice that is at least 13 Å across.", "The electrons are smeared by 0.15 eV, which weakens any anomaly that comes from the Fermi surface.", "The zone's boundary is listed only where a wave doubles the cell.", "r²SCAN can invent an imaginary mode in a magnetic metal: in our test it gave a stable ferromagnet (hcp Co) a large one, in two programs.", "The k-points can move a metal's low modes far: in our tests a denser mesh raised one by half in one metal, and made a large imaginary one real in another.", "The dispersion's lines are in the reciprocal axes of the conventional cell, and run from Γ up to the wave that doubles the primitive cell. A point with * is interpolated, which is least sure for the lowest branches, and can make a real mode imaginary. A mode with * that lies below the lowest calculated one may be the interpolation's own error.", "A negative frequency is an imaginary one.", "The remaining notes are on the crystal's structure and ground state.", "r²SCAN+U can choose the wrong magnetic order, or give one to a crystal that really has none."], "caution": "Some of these results are doubtful; see the notes after them.", "values": {"has_imaginary_modes": true, "most_imaginary_frequency_cm-1": -146, "most_imaginary_at": "N", "highest_frequency_cm-1": 616, "optical_frequencies_at_gamma_cm-1": [-145, -145, -145, 65, 65, 65, 125, 125, 125, 140, 140, 140, 169, 169, 177, 198, 198, 198, 203, 203, 218, 218, 218, 227, 227, 227, 304, 310, 310, 310, 324, 324, 324, 431, 474, 474, 481, 481, 481, 570, 570, 577, 587, 587, 587, 598, 598, 598, 600, 600, 600, 604, 604, 604, 616, 616, 616], "frequencies_at_zone_boundary_cm-1": {"N": [-146, -130, -114, 52, 70, 76, 87, 100, 112, 123, 130, 140, 142, 148, 152, 163, 175, 189, 193, 196, 199, 201, 210, 214, 225, 227, 234, 247, 252, 256, 268, 274, 288, 289, 298, 316, 461, 511, 513, 514, 528, 547, 561, 562, 564, 564, 571, 577, 578, 583, 584, 584, 586, 589, 592, 602, 607, 608, 613, 615], "H": [-119, -119, -119, 20, 20, 20, 78, 78, 78, 146, 146, 146, 147, 147, 147, 160, 160, 160, 176, 176, 176, 212, 212, 231, 231, 231, 231, 259, 259, 265, 265, 265, 276, 276, 276, 308, 525, 525, 525, 544, 558, 558, 558, 559, 559, 559, 566, 566, 566, 571, 571, 574, 574, 574, 595, 595, 608, 615, 615, 615]}, "dispersion_cm-1": {"(ζ, 0, 0)": {"ζ = 0": [-145, -145, -145, 0, 0, 0, 65, 65, 65, 125, 125, 125, 140, 140, 140, 169, 169, 177, 198, 198, 198, 203, 203, 218, 218, 218, 227, 227, 227, 304, 310, 310, 310, 324, 324, 324, 431, 474, 474, 481, 481, 481, 570, 570, 577, 587, 587, 587, 598, 598, 598, 600, 600, 600, 604, 604, 604, 615, 615, 615], "ζ = 1/3*": [-148, -141, -133, 51, 53, 62, 73, 81, 94, 116, 124, 132, 137, 142, 143, 163, 167, 172, 191, 200, 203, 204, 209, 215, 224, 224, 230, 231, 235, 290, 294, 295, 300, 311, 312, 315, 456, 489, 492, 492, 493, 505, 567, 571, 575, 579, 583, 584, 585, 590, 592, 594, 596, 600, 600, 601, 606, 610, 612, 613], "ζ = 1/2*": [-146, -135, -120, 53, 61, 73, 78, 84, 111, 117, 126, 138, 139, 143, 146, 156, 163, 164, 179, 183, 208, 209, 211, 228, 230, 233, 236, 238, 244, 276, 276, 277, 287, 302, 303, 310, 477, 502, 505, 505, 510, 531, 563, 565, 570, 570, 578, 580, 582, 587, 588, 590, 592, 592, 595, 597, 602, 609, 614, 615], "ζ = 1": [-119, -119, -119, 20, 20, 20, 78, 78, 78, 146, 146, 146, 147, 147, 147, 160, 160, 160, 176, 176, 176, 212, 212, 231, 231, 231, 231, 259, 259, 265, 265, 265, 276, 276, 276, 308, 525, 525, 525, 544, 558, 558, 558, 559, 559, 559, 566, 566, 566, 571, 571, 574, 574, 574, 595, 595, 608, 615, 615, 615]}, "(ζ, ζ, 0)": {"ζ = 0": [-145, -145, -145, 0, 0, 0, 65, 65, 65, 125, 125, 125, 140, 140, 140, 169, 169, 177, 198, 198, 198, 203, 203, 218, 218, 218, 227, 227, 227, 304, 310, 310, 310, 324, 324, 324, 431, 474, 474, 481, 481, 481, 570, 570, 577, 587, 587, 587, 598, 598, 598, 600, 600, 600, 604, 604, 604, 615, 615, 615], "ζ = 1/4*": [-146, -140, -135, 55, 58, 68, 71, 88, 100, 112, 116, 134, 141, 141, 143, 167, 181, 182, 190, 194, 199, 201, 210, 213, 219, 223, 225, 234, 241, 284, 294, 295, 301, 308, 311, 318, 454, 486, 492, 493, 502, 507, 568, 575, 577, 578, 580, 584, 585, 590, 590, 591, 592, 598, 599, 605, 607, 610, 612, 614], "ζ = 11/24*": [-146, -130, -115, 53, 70, 76, 86, 100, 112, 122, 130, 140, 142, 146, 154, 163, 172, 189, 193, 196, 199, 202, 210, 213, 225, 225, 235, 247, 252, 256, 270, 275, 289, 289, 299, 316, 461, 510, 512, 512, 527, 545, 562, 564, 564, 565, 571, 578, 578, 583, 584, 585, 587, 589, 592, 602, 606, 609, 613, 615], "ζ = 1/2": [-146, -130, -114, 52, 70, 76, 87, 100, 112, 123, 130, 140, 142, 148, 152, 163, 175, 189, 193, 196, 199, 201, 210, 214, 225, 227, 234, 247, 252, 256, 268, 274, 288, 289, 298, 316, 461, 511, 513, 514, 528, 547, 561, 562, 564, 564, 571, 577, 578, 583, 584, 584, 586, 589, 592, 602, 607, 608, 613, 615]}, "(ζ, ζ, ζ)": {"ζ = 0": [-145, -145, -145, 0, 0, 0, 65, 65, 65, 125, 125, 125, 140, 140, 140, 169, 169, 177, 198, 198, 198, 203, 203, 218, 218, 218, 227, 227, 227, 304, 310, 310, 310, 324, 324, 324, 431, 474, 474, 481, 481, 481, 570, 570, 577, 587, 587, 587, 598, 598, 598, 600, 600, 600, 604, 604, 604, 615, 615, 615], "ζ = 1/2*": [-130, -130, -130, 71, 71, 113, 113, 113, 125, 125, 125, 138, 138, 138, 179, 184, 184, 188, 188, 188, 190, 211, 211, 211, 224, 224, 224, 254, 254, 254, 273, 273, 273, 290, 290, 297, 495, 495, 495, 532, 532, 532, 539, 566, 566, 566, 577, 577, 584, 584, 584, 592, 592, 594, 594, 594, 600, 607, 607, 607], "ζ = 1": [-119, -119, -119, 20, 20, 20, 78, 78, 78, 146, 146, 146, 147, 147, 147, 160, 160, 160, 176, 176, 176, 212, 212, 231, 231, 231, 231, 259, 259, 265, 265, 265, 276, 276, 276, 308, 525, 525, 525, 544, 558, 558, 558, 559, 559, 559, 566, 566, 566, 571, 571, 574, 574, 574, 595, 595, 608, 615, 615, 615]}}, "density_of_states": {"bin_width_cm-1": 40, "percent_of_modes": [0, 5, 5, 10, 9, 10, 8, 7, 0, 0, 0, 1, 6, 4, 21, 8], "percent_imaginary": 5.0}, "mean_frequency_cm-1": null, "zero_point_energy_meV_per_atom": null, "vibrational_entropy_J_per_K_mol_atoms": null, "isochoric_heat_capacity_J_per_K_mol_atoms": null}, "structure": {"cell": {"a": 7.52}, "sites": [["Sr", "2a", 0, 0, 0], ["Ni", "6b", 0, 0.5, 0.5], ["Pd", "8c", 0.25, 0.25, 0.25], ["O", "24g", 0, 0.1783, 0.3123]], "relaxed_in": "r²SCAN+U (U = 2.4 eV on Ni)", "starting_structure": "a calculated one from the Open Quantum Materials Database"}, "ground_state": {"method": "r²SCAN+U", "program": "our DFT code", "energy_above_hull_meV_per_atom": 96, "magnetic_order": "ferromagnetic", "kind_of_order_is_decided_in_this_method": false}, "notes_on_the_results": {"notes": ["The imaginary modes weren't calculated again with more k-points, although too few can make one where the bands are steep.", "There are imaginary modes at 3 of the 3 wavevectors that were calculated. The lowest calculated mode is 146i cm⁻¹ at N. It has 98% of its kinetic energy on O. O moves furthest. So the crystal, as calculated, would distort at 0 K, unless zero-point motion prevents it. Heat can make such a structure stable, which harmonic phonons can't show.", "The sums over the modes don't count as values, since they need every mode to be real. With every imaginary mode, which is 5.0% of all, taken as a real one of the same size, the sums over the zone give a mean frequency of 337 cm⁻¹, a zero-point energy of 62.7 meV per atom, and at 298 K an entropy of 21.3 and a heat capacity of 19.4 J/(K·mol of atoms). The lowest gap in the spectrum runs from 324 to 431 cm⁻¹.", "It's calculated as a metal, without LO–TO splitting, so if the real crystal has a gap, the top of each band of modes may be too low.", "The forces are those of its calculated ferromagnetic order at 0 K.", "The remaining notes are on the crystal's structure and ground state.", "The magnetic order is undecided, since the lowest states are too close to rank with confidence.", "The crystal comes out as a metal with its U, which suits insulators: a U favours moments, and an order of charges or orbitals that would open a gap can be missed."]}, "run_times": {"this_property": ["Our DFT code, r²SCAN+U single point (20 atoms, 6×6×6 k-mesh, spin-polarised): 26 s on 4 vCPUs (AMD EPYC).", "Our DFT code, r²SCAN+U single point, 29 runs (spin-polarised): from 60 s (20 atoms, 6×6×6 k-mesh) to 3.1 min (40 atoms, 108 k-points) on 16 vCPUs (AMD EPYC), summing to 67 min.", "phonopy, phonon spectrum and thermal properties from given force constants (20 atoms): 2 s on 4 vCPUs (AMD EPYC).", "phonopy, phonon density of states from given force constants (20 atoms): 2 s on 4 vCPUs (AMD EPYC).", "phonopy, phonon dispersion from given force constants (20 atoms): 2 s on 4 vCPUs (AMD EPYC).", "Together these used 18 vCPU-hours."]}}